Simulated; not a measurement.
{"formula": "ZnGeP2", "space_group": "I-42d", "property": "the electronic and static permittivities, Born charges and optical vibrations at Γ", "method": {"name": "the dielectric response, starting from the crystal as relaxed in r²SCAN+D4", "program": "our DFT code", "run_in": "r²SCAN+D4", "as_run": ["Our DFT code calculated the response to a field by perturbation theory in r²SCAN, and the vibrations at Γ from displacements in r²SCAN+D4, for the relaxed crystal."], "by_quantity": ["birefringence: r²SCAN, of the electrons alone, at long wavelengths; in size", "electronic permittivity: r²SCAN", "refractive index: r²SCAN, of the electrons alone, at long wavelengths"], "in_general": "Perturbation theory gives the electronic permittivity and, except in most magnets, the Born charges. Where it can't take the ground state's functional, another stands in. Harmonic vibrations give the ions' part. Against measurements, r²SCAN's electronic permittivity was typically 5% off (HSE06's 2%), at worst 31% high or 66% low, and the top frequency 3%. Across 120 crystals, r²SCAN's static permittivity was typically 4% off below 20, and 21% above. Our DFT code gives the electrons' response and force constants. A repeat uses VASP. Our own scripts take slopes where runs give only forces or Berry phases, impose symmetry and sum rules, find the modes, and apply Gonze and Lee's formulas."}, "notes": ["Our DFT code calculated the response to a field by perturbation theory in r²SCAN, and the vibrations at Γ from displacements in r²SCAN+D4, for the relaxed crystal."], "structure": {"cell": {"a": 5.427, "c": 10.691}, "sites": [["Zn", "4a", 0, 0, 0], ["Ge", "4b", 0, 0, 0.5], ["P", "8d", 0.2539, 0.25, 0.125]], "relaxed_in": "r²SCAN+D4", "starting_structure": "a measured one from the Crystallography Open Database"}, "values": {"electronic_permittivity": "10.51 (in r²SCAN)", "static_permittivity": 12.1, "refractive_index": "3.242 (in r²SCAN)", "birefringence": "0.038 (in r²SCAN)", "lowest_optical_vibration_at_Γ_in_cm⁻¹": 101, "highest_vibration_at_Γ_without_the_longitudinal_shift_in_cm⁻¹": 400, "highest_vibration_at_Γ_with_the_longitudinal_shift_in_cm⁻¹": 407}, "notes_on_the_results": {"notes": ["Electronic permittivity ε∞, with the ions held: 10.43 in the plane of a and b and 10.67 along c, with a mean of 10.51. Well below the gap and above the vibrations, the mean gives a refractive index of 3.242, and the birefringence is 0.038, with the higher index for a field along c.", "Born charges in e, as means over directions: Zn +1.55, Ge +2.11, P −1.83.", "Static permittivity, with the ions free and the cell held: 12.0 in the plane of a and b and 12.3 along c, with a mean of 12.1. Of the 1.57 that the ions add to the mean, 0.44 comes from the vibration at 344 cm⁻¹ (kinetic energy 74% P and 18% Zn), 0.39 from that at 368 cm⁻¹ (72% P and 24% Ge) and 0.35 from that at 382 cm⁻¹ (75% P and 25% Ge). The lowest vibration that adds 0.1 or more is at 334 cm⁻¹ (80% P and 20% Zn), and adds 0.23. The polar vibrations' mean frequency, weighted by what each adds and taken over inverse squares, is 359 cm⁻¹. That leaves out those under 334 cm⁻¹, which together add only 0.07.", "Optical vibrations at Γ, without the longitudinal shift, in cm⁻¹: 101* (×2), 125*, 127, 146* (×2), 207* (×2), 247, 326, 330, 334* (×2), 344*, 368* (×2), 369, 382* (×2), 390, 400*. Those marked * are infrared-active. The lowest one's kinetic energy is 61% Zn, 20% P and 19% Ge, and the highest one's 82% P and 17% Ge. With the field that a long polar wave brings, the highest frequency in any direction is 407 cm⁻¹."]}, "run_times": {"this_calculation": ["Our DFT code, r²SCAN+D4 finite-difference Γ-point phonons with their ground state (8 atoms, 5×5×5 k-mesh): 88 s on 16 vCPUs (Intel Xeon).", "Our DFT code, r²SCAN DFPT permittivity and Born charges with their ground state (8 atoms, 5×5×5 k-mesh, 6×6×6 k-mesh for the field's response in a reduced basis): 52 s on 16 vCPUs (Intel Xeon).", "Together these used 37 vCPU-minutes."]}}